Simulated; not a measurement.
{"film": "amorphous In–Ga–Zn oxide (In:Ga:Zn = 1:4:1)", "defect": "two H in an oxygen vacancy", "method": "Plane-wave PAW DFT in VASP 6.6.1, with the potentials In_d, Ga_d_GW, Zn, O and H, at 450 eV, in a periodic amorphous cell of about 72 metal atoms, made self-consistent at the one k-point (¼, ¼, ¼). Each run begins with a rough one in PBEsol, which in a charged cell gives a BRMIX warning, as it starts from neutral atoms. Every run is a single point at a structure that r²SCAN relaxed in our DFT code, in a cell that a learned potential had quenched. A defect's structure is a minimum from a search about one site. It needn't be the lowest there, nor its charge the stable one. The cell has one defect for about 100 O, and a uniform background cancels any charge. Its O are matched to the perfect film's by the least movement, which also names any vacant site, and a distance from the defect is from the nearest of that site and its H. r²SCAN and LAK are meta-GGAs, and HSE06 is a screened hybrid. A shift is a core electron's binding energy, as XPS sees it, less its element's mean in the perfect cell. An initial-state shift has no hole, and is that of the depth of r²SCAN's 1s level, for the metals too. A shift with the hole comes from the cost in total energy of taking an electron from one atom's O 1s, In 3d, Ga 2p or Zn 2p shell and out of the cell, while the valence electrons relax, without spin, and the atoms and the other core electrons are held. That cost less the 1s level's depth is set against its mean over eight O, or two atoms of that metal, drawn at random from the perfect cell, and the difference is added to the initial-state shift. A defect's cell is aligned with the perfect one on the levels of the half of the atoms that lie furthest from the defect. The atoms described are any hydroxyl's O, the nearest metal to any H on metal and, where electrons are trapped, the nearby metal or pair of metals whose spheres gain most s electrons in r²SCAN. Beside an H, those must also match the metals that hold the electrons in our DFT code. If that leaves no O or no metal, the most changed one is added, which is that within 4 Å whose 1s level the defect moves most, up or down. In, Ga and Zn count as bonded to O within 2.65, 2.35 and 2.5 Å, and to H within 2.45, 2.2 and 2.25, and H to O within 1.3.", "film's_making": "The film is modelled by 8 cubic, periodic and stoichiometric cells of 174 atoms, with no surface and no hydrogen of their own. A learned potential cooled each from a melt, at 10 K/ps from 1,900 to 700 K, at no pressure. r²SCAN relaxed the cells to zero pressure, though a cube keeps a shear stress of about 1 GPa, and aged them: it put a vacancy (neutral, and +2) or a proton at each O, or a hydride beside each metal atom, relaxed, undid that and relaxed again, and kept any form that was over 0.04 eV lower with no O–O or metal–metal bond. A wider search can still find lower ones. A sputtered or ALD film isn't made so, and its structure may differ.", "known_errors": "An initial-state shift can have the wrong sign beside a defect: in our first 450 or so defects, r²SCAN's hole added 0.4 to 1.0 eV at a hydroxyl, and took 0.3 to 1.0 eV from a metal with trapped electrons, 0.2 ± 0.1 from a hydride's metal and 0.1 ± 0.2 from an O beside a vacancy. Beside a charged defect that was alone, with no free carriers, the shifts would be roughly 0.2 eV higher for each positive charge and lower for each negative one, which can be 100% of them, and that isn't added. The few drawn atoms leave the zero of the shifts with a hole unsure by about 0.04 eV, or 8% of a shift of 0.5 eV. In five defects' cells, a cutoff of 600 eV or four k-points moved r²SCAN's shifts by at most 0.01 eV, or 2% of their mean size. Between gases, such shifts were within about 5% of those of PySCF with all electrons, though each metal had only two or three gases. No larger cell was tried, and no second code has repeated a film.", "lab_check": "Against hydroxyls' measured O 1s shifts in eight crystalline hydroxides and oxyhydroxides, r²SCAN's were 14% (0.16 eV) off on average, mostly too small, which passes our bar of 25%. LAK's and HSE06's were 12% off. In amorphous InGaZnO₄, ZnGa₂O₄ and ZnAl₂O₄, seven separations of O 1s from a metal's line, less the same in that metal's own oxide, were 92% (0.23 eV) off in r²SCAN, which misses that bar, though the sources themselves scatter by 0.1 to 0.3 eV. The shifts of metal–metal bonds in GaSe and InSe had the right sign and were 33% too small, but are too few for a test. No shift at a vacancy or a hydride was checked.", "series": "XPS shifts: pairs of H in oxygen vacancies in amorphous In–Ga–Zn oxide (In:Ga:Zn = 1:4:1)", "cell": {"name": "cell 8, site 91", "atoms_with_no_defect": "In12 Ga48 Zn12 O102", "side_Å": 12.8, "film's_density_g/cm³": 5.53}, "charge": "+2", "hydrogen_is": "one H on metal and a hydroxyl", "metals_about_the_vacant_site_in_the_perfect_film": "InGaZn", "atoms_within_4_Å_of_the_defect_or_described_below,_by_their_numbers_in_this_cell,_xyz_in_Å": "the vacant site: -0.01 -0.38 0.03; H 173: 0.00 0.00 0.00; H 174: -1.35 -2.48 0.50; O 158: -1.06 -2.96 -0.31; Ga 19: -1.11 0.81 -1.06; O 134: -1.71 -1.88 2.29; In 0: 1.68 0.58 1.00; Zn 63: 0.31 -1.77 -1.62; O 131: -3.57 -2.37 0.35; Ga 27: -2.17 -4.54 -0.49; O 87: -0.40 -0.18 -2.56; In 6: 0.71 -4.32 0.63; Ga 23: -3.48 -1.17 1.77; O 150: -1.49 2.40 -0.16; O 159: 2.44 0.85 -1.28; Ga 14: -1.49 -3.44 3.26; Ga 56: -3.41 -1.62 -1.38; O 147: 1.43 2.53 0.26; O 145: 0.65 0.05 2.86; O 101: -2.82 0.05 -0.91; O 165: 0.20 -3.88 2.64; O 74: 1.70 -2.78 -0.49; O 116: -1.04 -5.47 0.57; O 129: -2.47 0.48 1.92; Ga 57: -1.15 -0.23 3.02; O 157: -0.33 2.38 -2.41; O 140: 3.10 -0.86 1.36; O 155: -2.43 -1.99 -2.96; O 114: -3.89 -5.04 -0.26; O 125: -2.88 -4.69 3.06; Ga 21: -2.81 2.17 1.21; O 90: 0.19 -3.25 -2.86; O 143: -1.81 -5.02 -2.29; Ga 44: -0.15 3.68 -1.00; Ga 15: 3.40 -2.14 0.08; Ga 55: 0.41 1.26 -3.67; O 127: 2.22 -1.71 -2.95; Ga 32: -5.10 -3.61 -0.09", "atoms": [{"line": "O 1s of atom 158", "is": "a hydroxyl's O", "neighbours_(and_how_many_O_each_metal_has)": "Ga at 1.95 Å (4 O), Zn at 2.23 Å (5 O), In at 2.42 Å (5 O); H at 0.984 Å", "from_the_defect_Å": 0.98, "in_the_perfect_film": "Ga at 1.82 Å (4 O), Ga at 1.88 Å (5 O), Zn at 2.06 Å (5 O)", "moved_from_there_Å": 0.88, "initial-state_shift_in_r²SCAN_eV": 1.05, "of_which_the_change_from_the_perfect_film_eV": 1.35, "shift_with_the_hole_eV": {"r²SCAN": 1.45, "LAK": 1.58, "HSE06": 1.48}}, {"line": "Ga 2p of atom 19", "is": "the nearest metal to an H on metal", "neighbours": "O at 1.87, 1.88, 1.94 and 2.22 Å; H at 1.73 Å; nearest metal Zn at 2.99 Å", "from_the_defect_Å": 1.73, "in_the_perfect_film": "O at 1.82, 1.85, 1.87 and 1.94 Å; nearest metal Zn at 2.77 Å", "moved_from_there_Å": 0.25, "initial-state_shift_in_r²SCAN_eV": 0.67, "of_which_the_change_from_the_perfect_film_eV": 0.61, "shift_with_the_hole_eV": {"r²SCAN": 0.46, "LAK": 0.49, "HSE06": 0.49}}], "other_atoms_within_4_Å": {"columns": "the atom (and its neighbours), its distance from the defect in Å, its initial-state shift in r²SCAN, and the change in that from the perfect film, in eV", "rows": ["O 134 (Ga3) 1.92 0.02 0.32", "In 0 (5 O and 1 H, was 6 O) 2.04 0.64 0.63", "Zn 63 (5 O) 2.18 0.51 0.62", "O 131 (Ga3) 2.22 -0.03 0.72", "Ga 27 (4 O) 2.43 0.41 0.41", "O 87 (Ga3Zn) 2.60 0.65 0.41", "In 6 (5 O, was 4 O) 2.76 0.43 -0.24", "Ga 23 (5 O) 2.80 0.13 0.30", "O 150 (Ga3) 2.83 0.11 -0.21", "O 159 (InGa2) 2.89 -0.03 0.13", "Ga 14 (4 O) 2.92 0.00 0.04", "Ga 56 (4 O, was 5 O) 2.92 0.46 0.71", "O 147 (InGa3) 2.92 0.23 0.04", "O 145 (InGa2) 2.93 0.44 0.25", "O 101 (InGa2) 2.96 0.07 0.24", "O 165 (In2Ga) 2.98 0.03 -0.17", "O 74 (InGa2Zn) 2.99 0.51 -0.06", "O 116 (InGa2) 3.01 0.04 -0.41", "O 129 (Ga3) 3.16 0.07 0.08", "Ga 57 (4 O) 3.21 -0.07 0.18", "O 157 (Ga3Zn, was Ga2Zn) 3.40 0.70 0.52", "O 140 (InGaZn) 3.41 -0.06 0.10", "O 155 (Ga3, was Ga4) 3.66 0.58 0.28", "O 114 (Ga2Zn) 3.69 -0.01 0.01", "O 125 (Ga2Zn) 3.71 0.34 0.00", "Ga 21 (4 O) 3.75 -0.11 -0.16", "O 90 (Ga2Zn) 3.78 -0.70 -0.05", "O 143 (Ga3) 3.80 0.62 0.23", "Ga 44 (6 O) 3.82 0.43 0.11", "Ga 15 (4 O) 3.84 -0.17 -0.14", "Ga 55 (5 O, was 4 O) 3.90 0.56 0.32", "O 127 (Ga3Zn, was Ga3) 3.95 0.04 0.21", "Ga 32 (5 O) 3.96 -0.40 0.12"]}, "initial-state_shifts_in_r²SCAN_of_the_cell's_100_O_other_than_a_hydroxyl's": {"mean_change_from_the_perfect_film_of_the_20_within_4_Å_eV": 0.13, "greatest_eV": {"here": 1.23, "at_the_same_sites_in_the_perfect_film": 0.79}, "number_over_+0.8_eV": {"here": 1, "at_the_same_sites_in_the_perfect_film": 0}}, "rough_addition_to_the_shifts_beside_the_defect_if_it_were_alone,_with_no_background_or_free_carriers,_as_a_point_charge_in_the_film's_calculated_static_permittivity_eV": 0.44, "mean_seconds_for_one_hole_on_16_vCPUs,_with_the_last_two_starting_from_r²SCAN's_orbitals": {"the start in PBEsol": 218, "r²SCAN": 325, "LAK": 322, "HSE06": 2349}, "run_times": ["r²SCAN ground state, with core levels and field gradients, in VASP, 2 runs (174 to 175 atoms): 599 to 799 s each on 16 vCPUs (AMD EPYC).", "single points with a core hole in r²SCAN, then LAK, then HSE06, in VASP, 2 runs (175 atoms): 2,892 to 3,538 s each on 16 vCPUs (AMD EPYC, Intel Xeon).", "LAK ground state, with core levels and field gradients, in VASP (175 atoms): 774 s on 16 vCPUs (Intel Xeon).", "HSE06 ground state, with core levels and field gradients, in VASP (175 atoms): 4,035 s on 16 vCPUs (Intel Xeon)."]}